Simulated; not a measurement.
{"material": "Si₀.₁₈₇₅Ge₀.₈₁₂₅/Si₀.₃₁₂₅Ge₀.₆₈₇₅ on Ge₀.₉₃₇₅Sn₀.₀₆₂₅(001)", "family": "junctions of silicon, germanium and tin", "design": {"substrate": "Ge0.9375Sn0.0625", "face": "001", "first": "Si0.1875Ge0.8125", "second": "Si0.3125Ge0.6875"}, "junction": "Si₀.₁₈₇₅Ge₀.₈₁₂₅/Si₀.₃₁₂₅Ge₀.₆₈₇₅ on Ge₀.₉₃₇₅Sn₀.₀₆₂₅(001)", "substrate": "Ge0.9375Sn0.0625", "face": "001", "method": "VASP. Each layer is strained to the substrate's lattice and relaxed in r²SCAN+rVV10. Its band edges are HSE06's, plus the shift that spin–orbit coupling gives the valence edge in r²SCAN. A superlattice of the two, relaxed in r²SCAN, lines them up. An alloy's conduction edge is the centre of its lowest unfolded valley. Its valence edge comes from the centre of its cell's three top levels, split again by the standard three-band formula, with its parents' calculated splitting under this strain and the cell's own strength of spin–orbit coupling.", "check_against_measurements": {"summary": "Against 19 measured junctions on (001), the barrier for holes missed by 0.10 eV on average, which passed narrowly. Most were measured by only one laboratory each, 17 have pure silicon as one side, and only three differ in tin, by up to 10%. The four barriers for electrons all join silicon to alloys with at most 35% germanium, so those in germanium-rich or tin alloys are unchecked, as are junctions of germanium with its tin alloys, the (110) face and the gaps.", "properties": {"barrier for holes": {"bar": "met", "least_change_taken_as_resolved": "0.2 eV"}, "barrier for electrons": {"bar": "missed, with only four measured junctions against the six needed, though those were 0.05 eV off on average", "least_change_taken_as_resolved": "0.2 eV"}}}, "limits": "The atoms are at rest and the interfaces abrupt. Each layer is taken as coherent and uniform, whether or not it could be grown so. This method's gaps are mostly too small, by up to about 0.3 eV in cubic III–V compounds, 0.5 in cubic II–VI ones and 0.9 in ZnO, so it can close a narrow gap that is really open. Against the centre of the top levels in cells of 256 atoms, in r²SCAN without spin–orbit coupling, an alloy's valence edge was mostly within 0.04 eV, but up to 0.12 too low in alloys of very unlike anions, whose highest, partly localised level lay up to 0.18 above it. The small cell also mixes the valleys, so the conduction edge can lie 0.3 eV above the cell's lowest level, and is then uncertain by about 0.1.", "definition": "A barrier is the step in energy that a carrier meets in passing from the first layer into the second, as the mean of the superlattice's two interfaces. For electrons it is the second layer's conduction edge less the first's, and for holes the first layer's valence edge less the second's.", "barriers_eV": {"HSE06": {"electrons": -0.139, "holes": 0.052}, "HSE06 with spin–orbit coupling": {"electrons": -0.139, "holes": 0.064}}, "alignment_as_calculated": "of type II, with electrons in the second layer and holes in the first, whose edges lie 0.53 eV apart, though its smaller barrier is near enough to zero for the method's error to change the type", "first_layer": {"material": "Si0.1875Ge0.8125", "cell": "one special quasirandom structure of 32 atoms", "unstrained_a_by_Vegards_law_A": 5.609, "mean_strain_in_plane_percent": 1.71, "strain_along_growth_axis_percent": -1.41, "mean_tensile_stress_in_plane_GPa": 2.5, "mean_bond_lengths_A": {"Ge–Ge": 2.46, "Si–Ge": 2.422, "Si–Si": 2.38}, "band_gap_eV": {"HSE06": 0.705, "HSE06 with spin–orbit coupling": 0.667}, "HSE06_valleys_above_conduction_edge_eV": {"Δ": [0.31, 0.31, 0.0], "L": [0.08, 0.09, 0.09, 0.08], "X": [0.42, 0.4, 0.16], "Γ": [0.4]}, "splitting_of_top_two_valence_bands_from_its_parents_under_this_strain_eV": 0.182, "small_cells_own_highest_level_above_the_valence_edge_eV": 0.004, "structure_before_relaxing": {"cell_A": [[8.068, 0.0, 0.0], [0.0, 8.068, 0.0], [0.0, 0.0, 11.04]], "symbols": ["Ge", "Ge", "Si", "Ge", "Si", "Ge", "Ge", "Ge", "Ge", "Ge", "Ge", "Ge", "Si", "Ge", "Ge", "Ge", "Ge", "Si", "Ge", "Ge", "Ge", "Ge", "Ge", "Ge", "Ge", "Ge", "Si", "Ge", "Ge", "Si", "Ge", "Ge"], "positions_A": [[0.0, 0.0, 0.69], [2.017, 0.0, 2.07], [2.017, 2.017, 3.45], [0.0, 2.017, 4.83], [0.0, 0.0, 6.21], [2.017, 0.0, 7.59], [2.017, 2.017, 8.97], [0.0, 2.017, 10.35], [0.0, 4.034, 0.69], [2.017, 4.034, 2.07], [2.017, 6.051, 3.45], [0.0, 6.051, 4.83], [0.0, 4.034, 6.21], [2.017, 4.034, 7.59], [2.017, 6.051, 8.97], [0.0, 6.051, 10.35], [4.034, 0.0, 0.69], [6.051, 0.0, 2.07], [6.051, 2.017, 3.45], [4.034, 2.017, 4.83], [4.034, 0.0, 6.21], [6.051, 0.0, 7.59], [6.051, 2.017, 8.97], [4.034, 2.017, 10.35], [4.034, 4.034, 0.69], [6.051, 4.034, 2.07], [6.051, 6.051, 3.45], [4.034, 6.051, 4.83], [4.034, 4.034, 6.21], [6.051, 4.034, 7.59], [6.051, 6.051, 8.97], [4.034, 6.051, 10.35]]}, "structure_after_relaxing": {"cell_A": [[8.068, 0.0, 0.0], [0.0, 8.068, 0.0], [0.0, 0.0, 11.059]], "symbols": ["Ge", "Ge", "Si", "Ge", "Si", "Ge", "Ge", "Ge", "Ge", "Ge", "Ge", "Ge", "Si", "Ge", "Ge", "Ge", "Ge", "Si", "Ge", "Ge", "Ge", "Ge", "Ge", "Ge", "Ge", "Ge", "Si", "Ge", "Ge", "Si", "Ge", "Ge"], "positions_A": [[-0.032, -0.001, 0.721], [2.013, 0.027, 2.103], [2.008, 2.02, 3.476], [0.018, 2.017, 4.861], [-0.001, 0.001, 6.208], [1.988, -0.005, 7.574], [2.009, 2.013, 8.98], [-0.012, 2.016, 10.376], [-0.0, 4.034, 0.705], [2.013, 4.007, 2.104], [2.009, 6.048, 3.476], [-0.036, 6.053, 4.862], [-0.03, 4.034, 6.223], [1.989, 4.039, 7.575], [2.009, 6.055, 8.98], [-0.003, 6.051, 10.375], [4.065, -0.001, 0.719], [6.055, -0.026, 2.101], [6.059, 1.99, 3.446], [4.015, 2.018, 4.815], [4.034, 0.001, 6.208], [6.079, 0.005, 7.575], [6.061, 2.045, 8.951], [4.047, 2.016, 10.362], [4.034, 4.034, 0.703], [6.055, 4.061, 2.102], [6.059, 6.078, 3.447], [4.069, 6.052, 4.815], [4.066, 4.034, 6.223], [6.079, 4.03, 7.574], [6.061, 6.024, 8.951], [4.039, 6.05, 10.361]]}}, "second_layer": {"material": "Si0.3125Ge0.6875", "cell": "one special quasirandom structure of 32 atoms", "unstrained_a_by_Vegards_law_A": 5.582, "mean_strain_in_plane_percent": 2.2, "strain_along_growth_axis_percent": -1.85, "mean_tensile_stress_in_plane_GPa": 3.4, "mean_bond_lengths_A": {"Ge–Ge": 2.463, "Si–Ge": 2.423, "Si–Si": 2.385}, "band_gap_eV": {"HSE06": 0.619, "HSE06 with spin–orbit coupling": 0.593}, "HSE06_valleys_above_conduction_edge_eV": {"Δ": [0.39, 0.4, 0.0], "X": [0.51, 0.49, 0.13], "L": [0.26, 0.25, 0.25, 0.26], "Γ": [0.79]}, "splitting_of_top_two_valence_bands_from_its_parents_under_this_strain_eV": 0.243, "small_cells_own_highest_level_above_the_valence_edge_eV": 0.001, "structure_before_relaxing": {"cell_A": [[8.068, 0.0, 0.0], [0.0, 8.068, 0.0], [0.0, 0.0, 10.938]], "symbols": ["Si", "Si", "Ge", "Ge", "Si", "Ge", "Si", "Si", "Si", "Ge", "Ge", "Ge", "Ge", "Ge", "Si", "Ge", "Ge", "Ge", "Ge", "Si", "Ge", "Ge", "Ge", "Ge", "Ge", "Ge", "Ge", "Ge", "Ge", "Ge", "Si", "Si"], "positions_A": [[0.0, 0.0, 0.684], [2.017, 0.0, 2.051], [2.017, 2.017, 3.418], [0.0, 2.017, 4.785], [0.0, 0.0, 6.152], [2.017, 0.0, 7.52], [2.017, 2.017, 8.887], [0.0, 2.017, 10.254], [0.0, 4.034, 0.684], [2.017, 4.034, 2.051], [2.017, 6.051, 3.418], [0.0, 6.051, 4.785], [0.0, 4.034, 6.152], [2.017, 4.034, 7.52], [2.017, 6.051, 8.887], [0.0, 6.051, 10.254], [4.034, 0.0, 0.684], [6.051, 0.0, 2.051], [6.051, 2.017, 3.418], [4.034, 2.017, 4.785], [4.034, 0.0, 6.152], [6.051, 0.0, 7.52], [6.051, 2.017, 8.887], [4.034, 2.017, 10.254], [4.034, 4.034, 0.684], [6.051, 4.034, 2.051], [6.051, 6.051, 3.418], [4.034, 6.051, 4.785], [4.034, 4.034, 6.152], [6.051, 4.034, 7.52], [6.051, 6.051, 8.887], [4.034, 6.051, 10.254]]}, "structure_after_relaxing": {"cell_A": [[8.068, 0.0, 0.0], [0.0, 8.068, 0.0], [0.0, 0.0, 10.958]], "symbols": ["Si", "Si", "Ge", "Ge", "Si", "Ge", "Si", "Si", "Si", "Ge", "Ge", "Ge", "Ge", "Ge", "Si", "Ge", "Ge", "Ge", "Ge", "Si", "Ge", "Ge", "Ge", "Ge", "Ge", "Ge", "Ge", "Ge", "Ge", "Ge", "Si", "Si"], "positions_A": [[0.031, 0.026, 0.673], [1.994, 0.001, 2.019], [2.037, 1.985, 3.412], [0.004, 1.986, 4.824], [0.003, -0.007, 6.191], [1.99, 0.003, 7.569], [1.981, 2.014, 8.93], [0.032, 2.014, 10.301], [0.006, 4.008, 0.653], [1.99, 4.034, 2.027], [2.0, 6.083, 3.388], [0.009, 6.084, 4.818], [0.007, 4.042, 6.184], [2.016, 4.031, 7.59], [2.035, 6.055, 8.924], [0.005, 6.053, 10.279], [4.003, -0.031, 0.664], [6.075, 0.006, 2.014], [6.031, 2.012, 3.436], [4.029, 2.011, 4.788], [4.03, 0.027, 6.166], [6.077, -0.024, 7.547], [6.09, 2.01, 8.937], [4.004, 2.009, 10.25], [4.03, 4.065, 0.644], [6.08, 4.028, 2.02], [6.068, 6.056, 3.41], [4.026, 6.056, 4.779], [4.024, 4.006, 6.157], [6.048, 4.057, 7.567], [6.033, 6.059, 8.93], [4.029, 6.059, 10.228]]}}, "superlattice_before_relaxing": {"cell_A": [[8.068, 0.0, 0.0], [0.0, 8.068, 0.0], [0.0, 0.0, 33.026]], "symbols": ["Ge", "Ge", "Si", "Ge", "Si", "Ge", "Ge", "Ge", "Ge", "Ge", "Ge", "Ge", "Si", "Ge", "Ge", "Ge", "Ge", "Si", "Ge", "Ge", "Ge", "Ge", "Ge", "Ge", "Ge", "Ge", "Si", "Ge", "Ge", "Si", "Ge", "Ge", "Ge", "Ge", "Si", "Ge", "Ge", "Ge", "Ge", "Ge", "Ge", "Si", "Ge", "Ge", "Ge", "Ge", "Si", "Ge", "Si", "Si", "Ge", "Ge", "Si", "Ge", "Si", "Si", "Si", "Ge", "Ge", "Ge", "Ge", "Ge", "Si", "Ge", "Ge", "Ge", "Ge", "Si", "Ge", "Ge", "Ge", "Ge", "Ge", "Ge", "Ge", "Ge", "Ge", "Ge", "Si", "Si", "Si", "Si", "Ge", "Ge", "Si", "Ge", "Ge", "Ge", "Ge", "Ge", "Ge", "Si", "Ge", "Ge", "Ge", "Ge"], "positions_A": [[8.037, 8.067, 0.721], [2.013, 0.027, 2.103], [2.008, 2.02, 3.476], [0.018, 2.017, 4.861], [8.067, 0.001, 6.208], [1.988, 8.063, 7.574], [2.009, 2.013, 8.98], [8.056, 2.016, 10.376], [8.068, 4.034, 0.705], [2.013, 4.007, 2.104], [2.009, 6.048, 3.476], [8.032, 6.053, 4.862], [8.038, 4.034, 6.223], [1.989, 4.039, 7.575], [2.009, 6.055, 8.98], [8.065, 6.051, 10.375], [4.065, 8.067, 0.719], [6.055, 8.042, 2.101], [6.059, 1.99, 3.446], [4.015, 2.018, 4.815], [4.034, 0.001, 6.208], [6.079, 0.005, 7.575], [6.061, 2.045, 8.951], [4.047, 2.016, 10.362], [4.034, 4.034, 0.703], [6.055, 4.061, 2.102], [6.059, 6.078, 3.447], [4.069, 6.052, 4.815], [4.066, 4.034, 6.223], [6.079, 4.03, 7.574], [6.061, 6.024, 8.951], [4.039, 6.05, 10.361], [8.037, 8.067, 11.781], [2.013, 0.027, 13.163], [2.008, 2.02, 14.535], [0.018, 2.017, 15.921], [8.068, 4.034, 11.764], [2.013, 4.007, 13.164], [2.009, 6.048, 14.536], [8.032, 6.053, 15.921], [4.065, 8.067, 11.779], [6.055, 8.042, 13.16], [6.059, 1.99, 14.505], [4.015, 2.018, 15.874], [4.034, 4.034, 11.763], [6.055, 4.061, 13.162], [6.059, 6.078, 14.507], [4.069, 6.052, 15.875], [0.031, 0.026, 17.262], [1.994, 0.001, 18.609], [2.037, 1.985, 20.001], [0.004, 1.986, 21.413], [0.003, 8.061, 22.781], [1.99, 0.003, 24.158], [1.981, 2.014, 25.52], [0.032, 2.014, 26.89], [0.006, 4.008, 17.242], [1.99, 4.034, 18.616], [2.0, 6.083, 19.978], [0.009, 6.084, 21.407], [0.007, 4.042, 22.774], [2.016, 4.031, 24.179], [2.035, 6.055, 25.513], [0.005, 6.053, 26.868], [4.003, 8.038, 17.253], [6.075, 0.006, 18.603], [6.031, 2.012, 20.025], [4.029, 2.011, 21.377], [4.03, 0.027, 22.755], [6.077, 8.044, 24.137], [6.09, 2.01, 25.526], [4.004, 2.009, 26.839], [4.03, 4.065, 17.233], [6.08, 4.028, 18.61], [6.068, 6.056, 19.999], [4.026, 6.056, 21.368], [4.024, 4.006, 22.747], [6.048, 4.057, 24.156], [6.033, 6.059, 25.519], [4.029, 6.059, 26.818], [0.031, 0.026, 28.22], [1.994, 0.001, 29.566], [2.037, 1.985, 30.959], [0.004, 1.986, 32.371], [0.006, 4.008, 28.2], [1.99, 4.034, 29.573], [2.0, 6.083, 30.935], [0.009, 6.084, 32.365], [4.003, 8.038, 28.211], [6.075, 0.006, 29.561], [6.031, 2.012, 30.983], [4.029, 2.011, 32.335], [4.03, 4.065, 28.191], [6.08, 4.028, 29.567], [6.068, 6.056, 30.956], [4.026, 6.056, 32.326]]}, "superlattice_after_relaxing": {"cell_A": [[8.068, 0.0, 0.0], [0.0, 8.068, 0.0], [0.0, 0.0, 33.026]], "symbols": ["Ge", "Ge", "Si", "Ge", "Si", "Ge", "Ge", "Ge", "Ge", "Ge", "Ge", "Ge", "Si", "Ge", "Ge", "Ge", "Ge", "Si", "Ge", "Ge", "Ge", "Ge", "Ge", "Ge", "Ge", "Ge", "Si", "Ge", "Ge", "Si", "Ge", "Ge", "Ge", "Ge", "Si", "Ge", "Ge", "Ge", "Ge", "Ge", "Ge", "Si", "Ge", "Ge", "Ge", "Ge", "Si", "Ge", "Si", "Si", "Ge", "Ge", "Si", "Ge", "Si", "Si", "Si", "Ge", "Ge", "Ge", "Ge", "Ge", "Si", "Ge", "Ge", "Ge", "Ge", "Si", "Ge", "Ge", "Ge", "Ge", "Ge", "Ge", "Ge", "Ge", "Ge", "Ge", "Si", "Si", "Si", "Si", "Ge", "Ge", "Si", "Ge", "Ge", "Ge", "Ge", "Ge", "Ge", "Si", "Ge", "Ge", "Ge", "Ge"], "positions_A": [[8.04, 8.072, 0.742], [2.018, 0.034, 2.113], [2.01, 2.023, 3.482], [0.017, 2.019, 4.86], [8.066, -0.002, 6.199], [1.986, 8.062, 7.569], [2.008, 2.014, 8.974], [8.054, 2.018, 10.369], [8.072, 4.029, 0.702], [2.018, 3.999, 2.099], [2.015, 6.045, 3.469], [8.03, 6.05, 4.847], [8.038, 4.037, 6.217], [1.988, 4.04, 7.57], [2.009, 6.054, 8.976], [8.063, 6.049, 10.369], [4.061, 8.095, 0.715], [6.049, 8.048, 2.102], [6.057, 1.993, 3.446], [4.016, 2.02, 4.818], [4.035, -0.0, 6.204], [6.082, 0.004, 7.568], [6.063, 2.047, 8.941], [4.05, 2.018, 10.354], [4.028, 4.006, 0.675], [6.048, 4.056, 2.086], [6.053, 6.075, 3.434], [4.071, 6.05, 4.813], [4.067, 4.036, 6.223], [6.081, 4.031, 7.567], [6.062, 6.022, 8.943], [4.042, 6.049, 10.353], [8.034, 8.067, 11.771], [2.014, 0.026, 13.142], [2.01, 2.014, 14.514], [0.029, 2.007, 15.905], [8.066, 4.034, 11.761], [2.014, 4.007, 13.155], [2.009, 6.054, 14.52], [8.042, 6.063, 15.92], [4.07, 8.066, 11.768], [6.056, 8.041, 13.154], [6.06, 1.983, 14.504], [4.007, 2.008, 15.861], [4.038, 4.035, 11.759], [6.056, 4.063, 13.167], [6.063, 6.085, 14.51], [4.063, 6.062, 15.864], [0.027, 0.009, 17.283], [1.993, 0.002, 18.619], [2.03, 1.988, 20.008], [0.007, 1.986, 21.431], [0.005, 8.058, 22.788], [1.988, 0.002, 24.165], [1.979, 2.013, 25.525], [0.034, 2.014, 26.897], [-0.005, 4.027, 17.248], [1.987, 4.033, 18.612], [2.004, 6.081, 19.981], [0.009, 6.083, 21.41], [0.007, 4.045, 22.783], [2.016, 4.031, 24.188], [2.035, 6.055, 25.518], [0.006, 6.053, 26.873], [4.006, 8.071, 17.275], [6.075, 0.014, 18.622], [6.037, 2.012, 20.048], [4.026, 2.013, 21.384], [4.027, 0.028, 22.761], [6.078, 8.043, 24.141], [6.091, 2.008, 25.534], [4.002, 2.007, 26.843], [4.041, 4.033, 17.248], [6.082, 4.02, 18.628], [6.063, 6.056, 20.007], [4.024, 6.055, 21.379], [4.022, 4.005, 22.756], [6.048, 4.057, 24.165], [6.032, 6.059, 25.524], [4.027, 6.061, 26.818], [0.032, 0.025, 28.224], [1.994, 0.0, 29.571], [2.044, 1.981, 30.965], [-0.007, 2.006, 32.344], [0.009, 4.008, 28.207], [1.996, 4.034, 29.581], [2.002, 6.086, 30.943], [0.005, 6.061, 32.362], [4.001, 8.035, 28.215], [6.074, 0.002, 29.56], [6.022, 2.015, 30.968], [4.039, 2.005, 32.343], [4.026, 4.067, 28.185], [6.073, 4.03, 29.558], [6.065, 6.051, 30.957], [4.028, 6.062, 32.335]]}, "run_times": ["r²SCAN+rVV10 relaxation of a strained layer in VASP, 2 runs (32 atoms): 1,590 to 1,684 s each on 16 vCPUs (AMD EPYC, Intel Xeon).", "r²SCAN and HSE06 levels of a strained layer in VASP, 2 runs (32 atoms): 1,903 to 3,441 s each on 16 vCPUs (AMD EPYC).", "r²SCAN levels of a strained layer, without and with spin–orbit coupling, in VASP, 2 runs (32 atoms): 696 to 734 s each on 16 vCPUs (Intel Xeon).", "r²SCAN relaxation of the superlattice in VASP (96 atoms): 702 s on 60 vCPUs (Intel Xeon)."]}